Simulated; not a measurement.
{"fragment": "SiBrCl2", "formula": "SiBrCl2", "face": "Mo₅Si₃(110)", "about": "Part of a network of reactions for the thermal atomic layer deposition of Mo5Si3 on itself. The slab was cut from the crystal at rev-vdW-DF2's lattice (a = 9.661, c = 4.905 Å), and is 6.8 Å thick, with its lowest 39% of atoms held and Si outermost. In rev-vdW-DF2 it had the lowest surface energy of 18 endings of 3 low-index faces that aren't polar, each in its smallest cell, at chemical potentials midway between those of the film's equilibria with its two neighbouring solids. In rev-vdW-DF2's tests of this slab with Cl, CO and an adatom, a finer k-mesh than the energies' moved an energy of adsorption by up to 0.01 eV (0.7%), a wider cell (where the site was the same) by 0.010 eV (0.5%), and more held layers by 0.11 eV (5.8%), where the percentages are of those energies' mean size.", "method": "Plane-wave PAW DFT. rev-vdW-DF2 made the structures and vibrations, from starts that learned potentials proposed, and r²SCAN+rVV10, optB88-vdW and RPBE are single points on those structures. optB88-vdW is close kin to rev-vdW-DF2, so their agreement shows little, and RPBE has no dispersion, so it binds large fragments too weakly. A star marks what is adsorbed. Each fragment is alone in its cell on a clean face, where a film that grows is crowded and rough. Energies are electronic, with no zero-point energy unless they say so. The slab is Mo30Si24, with its lowest 21 atoms held, in a cell of 1.01 nm² by 22.5 Å, with a dipole correction. Its k-mesh is 2×2 shifted for structures and 3×3 for energies, which are extrapolated from a Gaussian smearing of 0.2 eV. Each energy had a search for lower electronic states. rev-vdW-DF2's also tested for a magnet, and the other methods have spin only where it found one. Free molecules and solids were relaxed in rev-vdW-DF2 too, in cells and meshes of their own, and each method has one cutoff for them and the slab. Atoms count as bonded within 1.22 times the sum of their covalent radii plus 0.1 Å, and hollows of different stacking aren't told apart. Wavenumbers are with the slab held still, so by the reduced mass the stretch of a bond to one of its atoms is too low, by up to about half where that atom is much the lighter.", "search": "The learned potential PET-MAD relaxed 112 starts, which were made by docking it at random sites. It then tried 64 changes to the lowest. Another learned potential relaxed 144 more starts. DFT relaxed 5 of the proposed structures.", "known_errors": ["Against 9 binding energies of H, O and small molecules on Ru, Rh and Ir, derived from measurements, the mean absolute error was 0.33 eV (29% of the mean size) in rev-vdW-DF2, 0.49 (43%) in r²SCAN+rVV10, 0.33 (29%) in optB88-vdW and 0.29 (25%) in RPBE. In rev-vdW-DF2, all of them were too strong. RPBE's error is mostly that of NH₃ and two alkanes, which it binds too weakly or not at all. In rev-vdW-DF2, 7 differences between them of over 0.2 eV (0.61 on average) were 25% off, and 100% had the right sign. So rev-vdW-DF2 missed our pass mark (0.2 eV and 25%, with differences under 50% off and 85% right in sign). Trends between faces are barely tested. No measured case had a halogen, a precursor or a large ligand, or was on Mo or a compound.", "A random 75 early fragments were searched again, about three times as hard and from another seed. In rev-vdW-DF2 that found a state over 0.1 eV lower (3% of a mean formation energy) in 6 of them, by at most 0.8 eV. The larger ones among them had had about 50 to 65 starts on PET-MAD, where later ones have 112."], "first_starts_that_became_something_else_on_PET-MAD": {"SiBrCl* + Cl*": 7, "SiCl* + Br* + Cl*": 6, "SiCl2* + Br*": 5}, "formation_energy_eV": {"reaction": "2 HCl(g) + SiH4(g) + HBr(g) → SiBrCl2* + 3.5 H2(g)", "rev-vdW-DF2": -3.58, "r²SCAN+rVV10": -3.64, "optB88-vdW": -3.66, "RPBE": -2.24, "range": "1.42 eV, 43% of their mean size (0.08 eV without RPBE)", "signs": "agree"}, "in_rev-vdW-DF2": {"bonded": "Si to 1 Mo; Cl to 1 Mo", "bonds_to_the_slab_Å": {"Si2–Mo(s)": [2.47], "Cl3–Mo(s)": [2.63]}, "own_bonds_Å": {"Cl1–Si2": 2.1, "Si2–Cl3": 2.18, "Si2–Br4": 2.28}, "bader_charge_e": -0.41, "bader_charges_e": {"Cl1": -0.73, "Si2": 1.64, "Cl3": -0.69, "Br4": -0.63}, "work_function_eV": {"clean": 4.92, "with_it": 5.28}, "d_band_centre_of_the_bonded_atoms_when_clean_eV": -0.32, "largest_move_of_a_slab_atom_Å": 0.21, "wavenumbers_cm-1": "8 39 63 76 108 143 151 176 235 382 395 482", "poses_and_their_eV_above_it_on_the_structures_mesh": [["Si to 1 Mo; Cl to 1 Mo", 0.0], ["Si to 1 Mo; Br to 1 Mo", 0.0], ["Cl to 2 Mo; Si to 1 Si; Br to 2 Mo", 0.04]], "structure_Å": "Cl1 0.00 0.00 2.84; Si2 -1.55 0.61 1.56; Cl3 -2.93 -1.06 1.81; Br4 -2.64 2.19 2.79; Mo(s) -1.22 0.88 -0.87; Mo(s) -3.13 -1.19 -0.82"}, "run_times": ["a search for a fragment's poses with the learned potential PET-MAD (58 atoms): 340 s on 16 vCPUs (Intel Xeon).", "relaxations with a learned potential, and not DFT (58 atoms): 18 s on one shared H100.", "rev-vdW-DF2 relaxation of a slab, 6 runs (54 to 58 atoms): 20 to 66 s each on 16 vCPUs (AMD EPYC, Intel Xeon).", "rev-vdW-DF2 single point on a slab, with a search for lower electronic states, 4 runs (54 to 58 atoms): 14 to 245 s each on 16 vCPUs (AMD EPYC, Intel Xeon).", "r²SCAN+rVV10 single point on a slab, with a search for lower electronic states, 2 runs (54 to 58 atoms): 105 to 112 s each on 16 vCPUs (AMD EPYC, Intel Xeon).", "optB88-vdW single point on a slab, with a search for lower electronic states, 2 runs (54 to 58 atoms): 19 to 38 s each on 16 vCPUs (AMD EPYC).", "RPBE single point on a slab, with a search for lower electronic states, 2 runs (54 to 58 atoms): 16 to 38 s each on 16 vCPUs (AMD EPYC).", "rev-vdW-DF2 force constants of an adsorbate by finite differences in the DFT code (58 atoms): 391 s on 16 vCPUs (Intel Xeon)."]}